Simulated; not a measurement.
{"formula": "Nb4SiBi2", "space_group": "I4/mcm", "property": "relaxed structure and formation energy", "method": {"name": "r²SCAN", "program": "dft", "known_error": "On compounds other than oxides and halides in our tests, it missed measured formation enthalpies by 0.06 eV per atom and volumes by 1.6% on average. Its competing phases and elements may have used any of our builds. Put on one zero, their energies agreed within 0.13 meV per atom in nine of ten, but about one magnetic run in fifty ended in another state."}, "notes": ["A learned potential took the relaxation's first steps, and DFT finished it. No distortion of lower symmetry was looked for, except any that an order of spins or orbitals brings, so the crystal may be unstable against one.", "The values with spin–orbit coupling rest on a further run, with no atom moved. All the others leave it out. In our tests on four compounds of Pb, formation energies lay 0.12 eV per atom below measured enthalpies on average without the coupling, and 0.03 below with it.", "The hull is built from a list of measured and predicted phases of these elements, in the same method. Most of those were relaxed by a learned potential and then loosely by DFT, which in a few left the potential's cell as it was.", "In our tests the cohesive energies of 22 transition metals missed by 0.4 eV per atom on average, and a compound carries its elements' errors in proportion.", "Without spin–orbit coupling, which lowers free atoms of Tl, Pb, Bi and Po, the cohesive energy is too high.", "The states at the Fermi level are averaged over about 0.1 eV.", "The formation energy is relative to bcc Nb, diamond Si and rhombohedral Bi.", "Our list of phases has no other structure of this formula, so none was compared."], "values": {"formation_energy_eV_per_atom": -0.321, "energy_above_hull_meV_per_atom": 0, "cohesive_energy_eV_per_atom": 5.31, "band_gap_eV": 0.0, "states_at_fermi_level_per_eV_per_atom": 0.6, "unenhanced_sommerfeld_coefficient_mJ_per_K2_per_mol_of_atoms": 1.42, "density_g_per_cm3": 9.7, "volume_Å3_per_atom": 19.99, "magnetic_order": "none", "formation_energy_with_spin_orbit_eV_per_atom": -0.293, "band_gap_with_spin_orbit_eV": 0.0, "states_at_fermi_level_with_spin_orbit_per_eV_per_atom": 0.63, "dimensions_of_bonding": 3, "is_polar": false, "nearest_neighbours_Å": {"Si–Si": 2.47, "Nb–Si": 2.61, "Nb–Bi": 2.94}, "neighbours": {"Nb": "2 Si at 2.61 Å (56° apart), 4 Bi (1 at 2.94, 1 at 3.03 and 2 at 3.07 Å) and 7 Nb (2 at 3.01, 2 at 3.06 and 3 at 3.26 Å)", "Si": "2 Si at 2.47 Å and 8 Nb at 2.61 Å", "Bi": "8 Nb (2 at 2.94, 2 at 3.03 and 4 at 3.07 Å)"}, "shortest_distances_of_other_pairs_Å": {"Bi–Bi": 3.83}, "lowest_mixture_of_other_formulas": [{"formula": "Nb3Bi2", "space_group": "I4/mmm", "share_of_atoms": 0.556, "formation_energy_eV_per_atom": -0.067, "structure_is_from": "our own calculations"}, {"formula": "Nb5Si3", "space_group": "I4/mcm", "share_of_atoms": 0.381, "formation_energy_eV_per_atom": -0.738, "structure_is_from": "the Materials Project"}, {"formula": "Bi", "share_of_atoms": 0.064}], "energy_above_that_mixture_meV_per_atom": -2}, "structure": {"cell": {"a": 10.652, "c": 4.933}, "sites": [["Nb", "16k", 0.0846, 0.1992, 0], ["Si", "4a", 0, 0, 0.25], ["Bi", "8h", 0.1374, 0.6374, 0]], "relaxed_in": "r²SCAN", "before_relaxation": {"source": "a guess, made by putting other elements into another crystal's structure, and relaxing or resizing it with learned potentials", "space_group": "I4/mcm", "cell": {"a": 10.714, "c": 4.903}, "sites": [["Nb", "16k", 0.0833, 0.1978, 0], ["Si", "4a", 0, 0, 0.25], ["Bi", "8h", 0.1381, 0.6381, 0]]}}, "notes_on_the_results": {"notes": ["The relaxed crystal is itself among the listed phases, one built by analogy with a form of V₄SiSb₂.", "No lower state came from starting with parallel or opposed spins."]}, "run_times": {"relaxation_and_ground_state": ["The learned potential PET-MAD, first guess at the structure, which DFT may not use (14 atoms): 10 s on 4 vCPUs (Intel Xeon).", "r²SCAN single point, 6 runs (14 atoms): from 7 s (160 k-points, light settings) to 20 s (160 k-points, spin-polarised, light settings) on 4 vCPUs (AMD EPYC), summing to 98 s.", "r²SCAN single point, 5 runs (spin-polarised, light settings): from 10 s (14 atoms, 160 k-points) to 14 s (28 atoms, 80 k-points) on 16 vCPUs (AMD EPYC), summing to 58 s.", "r²SCAN relaxation (14 atoms, 160 k-points, 6 steps): 12 s on 16 vCPUs (AMD EPYC).", "r²SCAN single point with band energies (14 atoms, 160 k-points, bands at 129 k-points): 14 s on 16 vCPUs (AMD EPYC).", "r²SCAN single point with density of states (14 atoms, 81 k-points, 648-point k-mesh for the density of states): 8 s on 16 vCPUs (AMD EPYC).", "r²SCAN+SOC single point with density of states (14 atoms, 81 k-points, 648-point k-mesh for the density of states): 35 s on 16 vCPUs (AMD EPYC).", "Together these used 41 vCPU-minutes."]}}